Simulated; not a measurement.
{"formula": "Zr3SnO8", "space_group": "P-43m", "property": "Bader charges", "method": {"name": "r²SCAN, with Bader's analysis of the density", "program": "our DFT code", "known_error": "In our tests on over 100 crystals, our DFT code's and VASP's mean charges of an element differed by 0.01 e in the median, and by about 0.3 e at most, in perchlorates, where our DFT code's match a calculation with all the electrons."}, "notes": ["A Bader charge is not an oxidation state: in a salt it's usually smaller, and in an alloy it also counts how the atoms share the space.", "Our own script averages the atoms' charges, and gives any maximum of the density on a bond between two like atoms of a non-metal or metalloid to those atoms.", "The values leave out spin–orbit coupling.", "The remaining notes are on the crystal's structure and ground state.", "The gap in r²SCAN is typically 20 to 30% too narrow, by our tests."], "structure": {"cell": {"a": 5.128}, "sites": [["Zr", "3c", 0, 0.5, 0.5], ["Sn", "1a", 0, 0, 0], ["O", "4e", 0.2219, 0.2219, 0.2219], ["O", "4e", 0.711, 0.711, 0.711]], "relaxed_in": "r²SCAN", "starting_structure": "a calculated one from the Alexandria database"}, "values": {"mean_charges_e": {"Zr": 2.71, "Sn": 2.55, "O": -1.34}, "mean_basin_volumes_Å3": {"Zr": 9.9, "Sn": 10.1, "O": 11.9}}, "ground_state": {"method": "r²SCAN", "program": "our DFT code", "energy_above_hull_meV_per_atom": 48, "magnetic_order": "none"}, "run_times": {"this_property": ["Our DFT code, r²SCAN single point with Bader charges (12 atoms, 250 k-points): 11 s on 4 vCPUs (AMD EPYC)."]}}